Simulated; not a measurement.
{"formula": "ScCo6Ge4", "space_group": "P-6m2", "property": "electric field gradients and quadrupole couplings", "method": {"name": "r²SCAN", "program": "dft", "known_error": "In our tests on 74 crystals, none a known magnet or with a U, 83 quadrupole couplings lay typically 10% from the measured ones, but small ones can be far off, and in four salts with nearly degenerate d orbitals Fe's Mössbauer splittings were mostly 1.6 to 3 times too large."}, "notes": ["The gradients are for atoms at rest. Vzz is the tensor's principal value of largest size. A coupling is the size of eQVzz/h, for the isotope's tabulated quadrupole moment Q (Stone, IAEA, INDC(NDS)-0833, 2021). A site's number counts its element's sites in the structure's order.", "The remaining notes are on the crystal's structure and ground state.", "r²SCAN puts the magnetic metals Cr, Fe and Co too low in energy beside many of their compounds, so one that has been made can seem unstable, most of all where that element is among its competing phases.", "r²SCAN can give a metal moments that are too large, or that the real one lacks, and can choose the wrong order."], "caution": "The crystal's structure or ground state is in some doubt; see the notes after the results.", "values": {"sites": {"Sc": {"Vzz_1e21_V_per_m2": -1.74, "asymmetry": 0.09, "Vzz_axis": "along c", "isotope": "45Sc", "quadrupole_coupling_size_MHz": 9.27, "highest_NQR_line_MHz": 1.98}, "Co1": {"Vzz_1e21_V_per_m2": 3.31, "asymmetry": 0.37, "isotope": "59Co", "quadrupole_coupling_size_MHz": 33.6, "highest_NQR_line_MHz": 7.09}, "Co2": {"Vzz_1e21_V_per_m2": -1.25, "asymmetry": 0.14, "isotope": "59Co", "quadrupole_coupling_size_MHz": 12.7, "highest_NQR_line_MHz": 2.72}, "Ge1": {"Vzz_1e21_V_per_m2": -2.77, "asymmetry": 0.13, "isotope": "73Ge", "quadrupole_coupling_size_MHz": 13.1, "highest_NQR_line_MHz": 2.19}, "Ge2": {"Vzz_1e21_V_per_m2": 9.17, "asymmetry": 0.45, "isotope": "73Ge", "quadrupole_coupling_size_MHz": 43.5, "highest_NQR_line_MHz": 7.12}}}, "structure": {"cell": {"a": 6.706, "c": 3.645}, "sites": [["Sc", "1a", 0, 0, 0], ["Co", "3j", 0.5375, 0.4625, 0], ["Co", "3k", 0.206, 0.794, 0.5], ["Ge", "1c", "1/3", "2/3", 0], ["Ge", "3k", 0.8106, 0.1894, 0.5]], "relaxed_in": "r²SCAN", "starting_structure": "a calculated one, made by putting other elements into a structure from the Materials Project or the Crystallography Open Database and relaxing it with the learned potential PET-OMat"}, "ground_state": {"method": "r²SCAN", "program": "dft", "energy_above_hull_meV_per_atom": 49, "magnetic_order": "antiferromagnetic"}, "notes_on_the_results": {"notes": ["At Co1, Co2, Ge1 and Ge2, a coarser mesh of k-points may change the gradient by up to a quarter, or by 0.04 × 10²¹ V/m² where it is small.", "The gradients are those of the magnetic state, whose order, uneven filling of the orbitals or slight distortion can give a site a gradient or an asymmetry that the structure's symmetry forbids. Where it makes a site's atoms differ, the largest is given. Vzz runs from −1.96 to +3.31 at Co1 and from −1.25 to +0.95 at Co2. An NQR line leaves out the hyperfine field of that order, which would split it.", "The remaining notes are on the crystal's structure and ground state.", "In its magnetic order, a distortion shifts atoms by up to 0.03 Å, which is averaged out in the structure that is given."]}, "run_times": {"this_property": ["r²SCAN single point with electric field gradients, 2 runs (22 atoms, spin-polarised): 2.1 min (300 k-points) and 5.0 min (672 k-points) on 16 vCPUs (AMD EPYC)."]}}